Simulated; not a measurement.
{"formula": "ZnCrSF5", "space_group": "P1", "property": "magnetic ordering temperature, exchange couplings and magnons", "method": {"name": "r²SCAN+U (U = 1 eV on Cr) fit to collinear orders' energies, with a classical Monte Carlo", "program": "The DFT code and UppASD 6.0.2", "known_error": "On oxides and fluorides with a U it was mostly too low, and came within a quarter of the measured ordering temperature for 7 of 9 in our first test but only 1 of 11 in a second, where it gave 0.1 to 2 times the measured one, and it was far too high for a ferromagnetic iodide."}, "notes": ["The couplings are from the energies of collinear orders, with the relaxed crystal held. 24 runs were made, in cells of up to 32 atoms. The k-meshes have 24 to 48 points.", "The Curie–Weiss temperature is much rougher than an ordering temperature, and can have the wrong sign where couplings compete.", "A coupling's neighbours are the number of such pairs that an atom of its first site has, on average.", "With the same couplings, quantum spins S would have mean-field and Curie–Weiss temperatures (S + 1)/S times as large as these classical ones.", "With a U the couplings and magnons may still be too strong. Classical spins order too low, which can hide that in the temperature.", "An element's sites are numbered as they come in the structure.", "The remaining notes are on the crystal's structure and ground state.", "In our tests on five chlorides and bromides, the gap in r²SCAN with a U was up to 1.5 eV too narrow. We have tested no fluoride, whose gap may be several eV too narrow.", "r²SCAN+U can choose the wrong magnetic order, or give one to a crystal that really has none."], "caution": "Some of these results are doubtful; see the notes after them.", "structure": {"cell": {"a": 6.148, "b": 6.894, "c": 7.156, "alpha": 62.41, "beta": 79.26, "gamma": 95.75}, "sites": [["Zn", "1a", 0, 0, 0], ["Zn", "1a", 0.4246, 0.3697, 0.3742], ["Cr", "1a", 0.9195, 0.4895, -0.0137], ["Cr", "1a", 0.9191, 0.4747, 0.4943], ["S", "1a", 0.2342, 0.0715, 0.3584], ["S", "1a", 0.3343, 0.177, 0.0483], ["F", "1a", 0.2426, 0.5816, 0.3863], ["F", "1a", 0.2197, 0.4447, 0.8927], ["F", "1a", 0.6333, 0.5423, 0.0818], ["F", "1a", 0.5989, 0.3447, 0.5787], ["F", "1a", 0.8579, 0.7472, 0.2931], ["F", "1a", 0.8826, 0.5793, 0.7012], ["F", "1a", 0.8085, 0.1845, 0.0739], ["F", "1a", 1.063, 0.7872, -0.1019], ["F", "1a", 0.9484, 0.3821, 0.2781], ["F", "1a", 0.9916, 0.2019, 0.692]], "relaxed_in": "r²SCAN+U (U = 1 eV on Cr)", "starting_structure": "a calculated one from the Alexandria database"}, "values": {"curie_temperature_K": 1.2, "mean_field_temperature_K": 14, "curie_weiss_temperature_K": -12, "model_keeps_the_order": true, "magnon_bandwidth_meV": 2.5, "mean_spins_with_what_they_induce_μB": {"Cr1": 3.0, "Cr2": 3.0}, "chief_couplings": [{"pair": "Cr1–Cr2", "distance_Å": 3.57, "neighbours": 1, "spins": "opposed", "J_meV": -2.09}, {"pair": "Cr1–Cr2", "distance_Å": 3.59, "neighbours": 1, "spins": "opposed", "J_meV": -1.28}, {"pair": "Cr1–Cr2", "distance_Å": 6.03, "neighbours": 1, "spins": "opposed", "J_meV": 0.04}, {"pair": "Cr1–Cr2", "distance_Å": 6.21, "neighbours": 1, "spins": "opposed", "J_meV": -0.03}, {"pair": "Cr1–Cr2", "distance_Å": 6.5, "neighbours": 1, "spins": "opposed", "J_meV": 0.02}, {"pair": "Cr1–Cr1", "distance_Å": 6.15, "neighbours": 2, "spins": "parallel", "J_meV": -0.01}, {"pair": "Cr1–Cr1", "distance_Å": 7.16, "neighbours": 2, "spins": "parallel", "J_meV": 0.07}, {"pair": "Cr2–Cr2", "distance_Å": 6.15, "neighbours": 2, "spins": "parallel", "J_meV": 0.05}, {"pair": "Cr2–Cr2", "distance_Å": 6.89, "neighbours": 2, "spins": "parallel", "J_meV": 0.0}, {"pair": "Cr2–Cr2", "distance_Å": 7.16, "neighbours": 2, "spins": "parallel", "J_meV": 0.06}, {"pair": "Cr2–Cr2", "distance_Å": 7.28, "neighbours": 2, "spins": "parallel", "J_meV": 0.0}]}, "ground_state": {"method": "r²SCAN+U", "program": "dft", "energy_above_hull_meV_per_atom": 175, "magnetic_order": "ferrimagnetic"}, "notes_on_the_results": {"notes": ["They are fitted to E = −Σ J e·e over pairs of unit vectors, so a positive J favours parallel spins. There are 14 couplings, out to 7.3 Å, which take in those of longer bonds. Of the couplings, 3 are too small to tell from none, and taken as none. The fit misses the energies by 0.00 meV per spin, where those energies span 3.4 meV per spin.", "All of one atom's couplings add up to: Cr1 +3.46, Cr2 +3.59 meV. In such a sum each counts as positive where it favours this order. In the model, parallel spins lie 3.3 meV per spin above this order, with the structure held.", "This order isn't quite stable in the model, but cooling it in UppASD finds nothing that is lower by a thousandth of its energy.", "In one direction its order has next to no stiffness, since its layers or chains are hardly coupled or since couplings cancel, and a lone layer or chain of such spins never quite orders. So the Monte Carlo's figure is only an estimate: the temperature at which the order spreads across the finite sample that was simulated, or across one of its layers. Whether and where the real crystal orders would depend on its anisotropy and on quantum fluctuations, which are left out.", "The magnons are from linear spin-wave theory without anisotropy, and long waves travel at 1.3 km/s in the fastest direction. The long waves' speed in the slowest direction couldn't be settled.", "The remaining notes are on the crystal's structure and ground state.", "The crystal's relaxation moved far from the starting structure.", "Its opposed Cr moments are equal, as in an antiferromagnet, and it counts as ferrimagnetic only because no symmetry relates their sites."]}, "run_times": {"this_property": ["r²SCAN+U single point, 24 runs (spin-polarised): from 12 s (16 atoms, 48 k-points) to 40 s (32 atoms, 24 k-points) on 16 vCPUs (AMD EPYC), summing to 10 min.", "UppASD, classical Heisenberg Monte Carlo temperature scan with the model's ground state and spin waves (2 spins and 11 couplings per cell, supercells of some thousands of spins): 31 s on 16 vCPUs (AMD EPYC).", "Together these used 2.8 vCPU-hours."]}}